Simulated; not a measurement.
{"formula": "ScIr3", "space_group": "Pm-3m", "property": "surface energy and work function", "of": {"face": "(1 1 0)", "terminations": ["ScIr, with 2 Ir at 1.39 Å beneath it as cut", "2 Ir, with ScIr at 1.39 Å beneath it as cut"]}, "method": {"name": "r²SCAN on a slab", "program": "dft", "known_error": "In our r²SCAN tests, work functions were 0.2 eV too low on average and up to 0.7 (37 faces of 16 crystals), and five elements' mean surface energies within 21% of measurement; compounds' are untested."}, "notes": ["The surface stress is rough: in our test on one face of a metal, it went from 0.8 to 1.9 N/m with the mesh and the thickness.", "The cut breaks 27.6 Ir–Ir (2.77 Å) and 27.6 Sc–Ir (2.77 Å) bonds per nm², for the two new faces together.", "The slab's two sides differ, so its energy and stress are their means, and any pair of numbers is in the order of the terminations.", "The slab is bare and stoichiometric. A learned potential (PET-OMat) chose its cut and starting positions, from which r²SCAN relaxed it, with its middle held. A reconstruction may have been missed, and no other thickness was tried.", "The values leave out spin–orbit coupling."], "values": {"mean_surface_energy_J_per_m2": 2.54, "work_function_eV": [3.78, 4.77], "mean_tensile_surface_stress_averaged_over_directions_N_per_m": 1.9, "outer_atoms_move_out_from_slab_middle_A": [{"Sc": -0.07, "Ir": -0.18}, {"Ir": -0.17}]}, "structure": {"cell": {"a": 3.918}, "sites": [["Sc", "1a", 0, 0, 0], ["Ir", "3c", 0, 0.5, 0.5]], "relaxed_in": "r²SCAN", "starting_structure": "a calculated one from the Materials Project", "slab": {"atoms": 24, "thickness_A": 16.6, "surface_cell": {"a": 3.92, "b": 5.54, "gamma": 90.0}}}, "ground_state": {"method": "r²SCAN", "program": "dft", "energy_above_hull_meV_per_atom": 6, "magnetic_order": "none"}, "notes_on_the_results": {"notes": ["Another cut of this face gives 2.48 J/m²."]}, "run_times": {"this_property": ["The learned potential PET-OMat, first guess at the structure, which DFT may not use (4 atoms): 7 s on 4 vCPUs (Intel Xeon).", "The learned potential PET-OMat, screening and relaxations of candidate slabs, 3 runs (at most 112 atoms): from 28 s (1 face) to 2.0 min (8 faces) on 16 vCPUs (AMD EPYC), summing to 3.0 min.", "r²SCAN relaxation in a fixed cell (28 atoms, 49 k-points, cell with vacuum, 4 steps): 53 s on 4 vCPUs (Intel Xeon Platinum 8375C).", "r²SCAN relaxation in a fixed cell, 4 runs (cell with vacuum, 5 steps): from 19 s (16 atoms, 100 k-points) to 64 s (48 atoms, 35 k-points) on 16 vCPUs (AMD EPYC), summing to 2.9 min.", "r²SCAN single point, 7 runs: from 17 s (4 atoms, 3,332 k-points) to 54 s (8 atoms, 1,680 k-points) on 4 vCPUs, summing to 4.1 min.", "r²SCAN single point, 3 runs (cell with vacuum): from 47 s (24 atoms, 140 k-points) to 78 s (48 atoms, 70 k-points) on 16 vCPUs (AMD EPYC), summing to 2.9 min.", "Together these used 2.7 vCPU-hours.", "These runs were for 5 cuts of its faces together."]}}